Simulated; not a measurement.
{"formula": "Sr2PtH6", "space_group": "Cmce", "property": "relaxed structure and formation energy", "method": {"name": "r²SCAN", "program": "dft", "known_error": "On compounds other than oxides and halides in our tests, it missed measured formation enthalpies by 0.06 eV per atom and volumes by 1.6% on average. Its competing phases and elements may have used any of our builds. Put on one zero, their energies agreed within 0.13 meV per atom in nine of ten, but about one magnetic run in fifty ended in another state."}, "notes": ["A learned potential took the relaxation's first steps, and DFT finished it. No distortion of lower symmetry was looked for, except any that an order of spins or orbitals brings, so the crystal may be unstable against one.", "The values with spin–orbit coupling rest on a further run, with no atom moved. All the others leave it out.", "The hull is built from a list of measured and predicted phases of these elements, in the same method. Most of those were relaxed by a learned potential and then loosely by DFT, which in a few left the potential's cell as it was.", "In our tests the cohesive energies of 22 transition metals missed by 0.4 eV per atom on average, and a compound carries its elements' errors in proportion.", "The formation energy leaves out zero-point energy, which matters with so much hydrogen.", "A label such as H1 counts that element's sites, in the structure's order.", "The formation energy is relative to fcc Sr (ferromagnetic in r²SCAN, unlike the real metal; the moments lower that metal by about 8 meV per Sr atom), fcc Pt and H₂ molecules.", "Our list of phases has no other structure of this formula, so none was compared.", "The relaxed crystal is itself among the listed phases, one from the Materials Project.", "The gap in r²SCAN is typically 20 to 30% too narrow, by our tests."], "values": {"formation_energy_eV_per_atom": -0.671, "energy_above_hull_meV_per_atom": 0, "cohesive_energy_eV_per_atom": 3.26, "band_gap_eV": 1.52, "gap_is_direct": false, "least_direct_gap_eV": 1.56, "density_g_per_cm3": 5.75, "volume_Å3_per_atom": 12.08, "magnetic_order": "none", "formation_energy_with_spin_orbit_eV_per_atom": -0.666, "band_gap_with_spin_orbit_eV": 1.47, "least_direct_gap_with_spin_orbit_eV": 1.51, "dimensions_of_bonding": 3, "is_polar": false, "nearest_neighbours_Å": {"Pt–H": 1.65, "Sr–H": 2.45}, "neighbours": {"Sr": "12 H (4 at 2.45, 4 at 2.83 and 4 at 2.84 Å) [SrH₁₂ cuboctahedron]", "Pt": "6 H (2 at 1.65, 2 at 1.69 and 2 at 2.29 Å) [PtH₄ square]", "H1": "1 Pt at 1.65 Å and 4 Sr at 2.83 Å", "H2": "4 Sr at 2.45 Å", "H3": "2 Pt at 1.69 and 2.29 Å (180° apart) and 4 Sr at 2.84 Å"}, "shortest_distances_of_other_pairs_Å": {"Sr–Pt": 3.45, "Sr–Sr": 3.97, "Pt–Pt": 3.97}, "lowest_mixture_of_other_formulas": [{"formula": "SrPtH4", "space_group": "C2/c", "share_of_atoms": 0.667, "formation_energy_eV_per_atom": -0.631, "structure_is_by_analogy": true}, {"formula": "SrH2", "space_group": "Pnma", "share_of_atoms": 0.333, "formation_energy_eV_per_atom": -0.661, "structure_is_from": "the Materials Project"}], "energy_above_that_mixture_meV_per_atom": -30}, "structure": {"cell": {"a": 13.767, "b": 5.621, "c": 5.621}, "sites": [["Sr", "8d", 0.3544, 0, 0], ["Pt", "4a", 0, 0, 0], ["H", "8d", 0.1199, 0, 0], ["H", "8e", 0.25, 0.2494, 0.25], ["H", "8f", 0, 0.2119, 0.7878]], "relaxed_in": "r²SCAN", "before_relaxation": {"source": "a calculated one from the Materials Project", "space_group": "Cmce", "cell": {"a": 13.789, "b": 5.627, "c": 5.619}, "sites": [["Sr", "8d", 0.3546, 0, 0], ["Pt", "4a", 0, 0, 0], ["H", "8d", 0.1198, 0, 0], ["H", "8e", 0.25, 0.2493, 0.25], ["H", "8f", 0, 0.2093, 0.7848]]}}, "notes_on_the_results": {"notes": ["Through its 12 H, Sr shares faces with 5 Sr and 4 Pt, edges with 4 Sr, and corners with 8 Sr. Through its 6 H, Pt shares faces with 8 Sr, and corners with 4 Pt (Pt–H–Pt 180°).", "No moments survive from a start with parallel spins.", "The band gap is indirect, from a point near k = (0.06, 0.03, 0.43) to a point near k = (0, 0.46, 0). The least direct gap lies at a point near k = (0, 0.46, 0). Here k is in the reciprocal axes of the conventional cell."]}, "run_times": {"relaxation_and_ground_state": ["r²SCAN single point, 3 runs (18 atoms): from 8 s (200 k-points) to 16 s (48 k-points, spin-polarised) on 4 vCPUs, summing to 36 s.", "r²SCAN relaxation (18 atoms, 48 k-points, 6 steps): 11 s on 4 vCPUs (Intel Xeon 6975P-C).", "r²SCAN single point with band energies, 6 runs (18 atoms, 48 k-points): from 9 s (bands at 46 k-points) to 19 s (bands at 84 k-points) on 4 vCPUs, summing to 80 s.", "r²SCAN+SOC single point with band energies (18 atoms, 36 k-points, bands at 13 k-points): 17 s on 4 vCPUs (AMD EPYC 9R45).", "Together these used 9.6 vCPU-minutes."]}}